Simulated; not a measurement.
{"material": "amorphous Al₀.₆P₀.₄O₁.₉ on InGaP₂", "family": "amorphous insulators on silicon, germanium and other cubic channels", "design": {"channel": "InGaP2", "host": "Al", "guest": "P", "share": 0.4, "nitrogen": 0}, "what": "one cell of amorphous Al₀.₆P₀.₄O₁.₉", "formula": "Al24O76P16", "method": "Quenched from the melt with the learned potential PET-MAD, which also gave the vibrations, and relaxed with its cell in r²SCAN (our DFT code). The gap with vibrations is from one snapshot, so its difference from the gap at rest is noisy. A gap is at Γ. It passes over one filled level for every 20 anions, and up to as many empty ones that are spread over fewer than ten atoms. The optical permittivity is from r²SCAN in VASP.", "check_against_measurements": {"summary": "This method failed its check, against internal photoemission from one group on 12 channels and photoemission from seven groups on silicon. Between channels, a change in the insulator's conduction edge over the channel's valence edge was 0.68 eV off (root mean square), where 0.5 was allowed and predicting no change gives 0.70. A change of insulator was 0.69 eV off for electrons, against 0.64, and 0.87 for holes, against 0.92. Without silica, both were about twice as far off as predicting no change. Against internal photoemission, the conduction edges of insulators other than silica lay 0.5 eV too low on silicon, on average, and 0.5 eV too high on germanium. Barriers for holes were 0.7 eV too high on average, and Al₂O₃'s and HfO₂'s on silicon 0.9 to 2.3 eV too high. Nine of the alloy channels weren't compared, SiGe among them. The channel's gap, which the barrier for electrons subtracts, is unchecked, as are the density, the permittivity and the bonds.", "properties": {}}, "caveats": ["By our own rule, a cell is partly crystallised if its cations' strongest Bragg peak is over half a perfect crystal's. Glassy ones have 0.15 to 0.4 of it, and some lie between.", "The hybrid's gaps of these glasses can miss those of real films by about 2 eV either way. Silica's is 9.9 eV against a measured 8.9 (Afanas'ev and Stesmans, 2000)."], "quench_ps": 14.1, "partly_crystallised": false, "density_g_cm3": 2.246, "optical_permittivity_zz": 2.156, "gap_ev": {"r2scan": 4.956, "hse06": 6.023, "dielectric_dependent_pbe0": 8.972, "dielectric_dependent_pbe0_with_vibrations": 8.398}, "cations": {"Al": {"anions_around": 4.167, "median_bond_angstrom": 1.762}, "P": {"anions_around": 4.0, "median_bond_angstrom": 1.531}}, "largest_force_left_ev_angstrom": 0.038, "structure_from_learned_potential": {"lattice_angstrom": [[12.006, 0.0, 0.0], [0.0, 12.006, 0.0], [0.0, 0.0, 12.006]], "sites_fractional": [["O", 0.0633, 0.5146, 0.2377], ["O", 0.004, 0.6757, 0.0196], ["O", 0.0461, 0.286, 0.6526], ["O", 0.3968, 0.2711, 0.4095], ["Al", 0.2999, 0.5503, 0.403], ["O", 0.3893, 0.084, 0.586], ["O", 0.3244, 0.0602, 0.7836], ["Al", 0.1287, 0.4069, 0.3069], ["P", 0.0315, 0.222, 0.1653], ["Al", 0.7717, 0.9529, 0.1541], ["O", 0.3189, 0.1572, 0.9738], ["Al", 0.5705, 0.6716, 0.7076], ["P", 0.9883, 0.9789, 0.246], ["O", 0.702, 0.6514, 0.9889], ["Al", 0.6199, 0.9371, 0.6446], ["O", 0.8584, 0.5172, 0.2227], ["Al", 0.0979, 0.6252, 0.7165], ["P", 0.5236, 0.6694, 0.3238], ["Al", 0.086, 0.2593, 0.5173], ["Al", 0.8464, 0.6475, 0.6262], ["O", 0.8939, 0.6374, 0.8485], ["O", 0.2415, 0.9785, 0.9577], ["O", 0.0908, 0.1878, 0.0572], ["O", 0.9056, 0.3213, 0.7925], ["P", 0.9973, 0.8497, 0.6547], ["P", 0.9842, 0.5901, 0.9266], ["O", 0.9491, 0.5783, 0.3996], ["O", 0.6307, 0.4471, 0.4377], ["O", 0.5172, 0.7949, 0.3079], ["O", 0.4305, 0.0034, 0.1997], ["O", 0.3011, 0.2846, 0.5944], ["Al", 0.8475, 0.2234, 0.4582], ["O", 0.8325, 0.3128, 0.352], ["O", 0.845, 0.2904, 0.5918], ["O", 0.6557, 0.8757, 0.9103], ["O", 0.8655, 0.9557, 0.2687], ["P", 0.4079, 0.3245, 0.6475], ["P", 0.7744, 0.1349, 0.9794], ["O", 0.3867, 0.4327, 0.7171], ["O", 0.5236, 0.0339, 0.7327], ["O", 0.5832, 0.554, 0.6122], ["O", 0.6042, 0.1971, 0.4178], ["O", 0.0452, 0.9368, 0.5733], ["O", 0.5599, 0.6138, 0.8523], ["O", 0.2289, 0.0463, 0.1827], ["Al", 0.6692, 0.8011, 0.0291], ["O", 0.6988, 0.3842, 0.1566], ["O", 0.8069, 0.2562, 0.9818], ["O", 0.9368, 0.3007, 0.1492], ["O", 0.6333, 0.0155, 0.3187], ["O", 0.3563, 0.2023, 0.2021], ["O", 0.0261, 0.9058, 0.1487], ["P", 0.9561, 0.579, 0.2726], ["Al", 0.8554, 0.0199, 0.7743], ["O", 0.8588, 0.0648, 0.9128], ["O", 0.9164, 0.1311, 0.7019], ["P", 0.6464, 0.5532, 0.5042], ["O", 0.903, 0.7823, 0.5995], ["O", 0.3658, 0.5158, 0.5307], ["O", 0.1764, 0.1425, 0.4988], ["O", 0.7762, 0.0869, 0.0985], ["Al", 0.5867, 0.466, 0.1755], ["Al", 0.822, 0.3725, 0.224], ["O", 0.5872, 0.605, 0.2361], ["Al", 0.95, 0.7759, 0.1106], ["O", 0.5017, 0.3886, 0.2721], ["O", 0.9886, 0.1082, 0.2152], ["O", 0.8192, 0.8321, 0.0784], ["O", 0.5102, 0.3316, 0.577], ["O", 0.0851, 0.3896, 0.4489], ["O", 0.2734, 0.4322, 0.3067], ["O", 0.1164, 0.2717, 0.2479], ["O", 0.4385, 0.2272, 0.7379], ["O", 0.6378, 0.8951, 0.1433], ["Al", 0.2033, 0.0954, 0.0484], ["Al", 0.5384, 0.329, 0.4235], ["Al", 0.321, 0.1668, 0.4818], ["P", 0.5692, 0.6218, 0.9802], ["O", 0.9825, 0.1652, 0.4648], ["O", 0.537, 0.5148, 0.0401], ["Al", 0.3726, 0.3256, 0.2779], ["P", 0.3439, 0.0444, 0.9174], ["O", 0.4119, 0.6436, 0.6965], ["Al", 0.543, 0.9242, 0.2465], ["O", 0.5267, 0.7278, 0.0341], ["Al", 0.8435, 0.379, 0.911], ["O", 0.222, 0.5588, 0.6752], ["O", 0.3295, 0.0688, 0.3666], ["O", 0.5922, 0.6556, 0.4352], ["Al", 0.6055, 0.9989, 0.8665], ["P", 0.4197, 0.1007, 0.7051], ["O", 0.7185, 0.9916, 0.7366], ["Al", 0.0518, 0.5359, 0.4921], ["O", 0.7768, 0.0944, 0.451], ["O", 0.0602, 0.9693, 0.3489], ["O", 0.9898, 0.5747, 0.6238], ["O", 0.459, 0.9997, 0.9314], ["O", 0.7366, 0.4589, 0.8689], ["O", 0.9485, 0.4748, 0.9687], ["O", 0.7682, 0.5839, 0.5173], ["P", 0.3462, 0.5481, 0.6527], ["O", 0.57, 0.8074, 0.6587], ["O", 0.6581, 0.1213, 0.9276], ["O", 0.405, 0.6266, 0.3378], ["Al", 0.0646, 0.0431, 0.4761], ["P", 0.3379, 0.0803, 0.2412], ["Al", 0.7497, 0.5978, 0.8522], ["O", 0.7319, 0.66, 0.7215], ["O", 0.9504, 0.9105, 0.7562], ["O", 0.1723, 0.5952, 0.4426], ["P", 0.9251, 0.2576, 0.687], ["O", 0.0901, 0.5835, 0.8553], ["O", 0.9591, 0.7003, 0.2347], ["O", 0.6018, 0.0091, 0.5196], ["O", 0.0904, 0.7703, 0.6929], ["P", 0.6532, 0.0803, 0.4274]]}, "structure_after_r2scan": {"lattice_angstrom": [[12.241, -0.11, 0.395], [-0.11, 11.426, 0.015], [0.395, 0.015, 12.486]], "sites_fractional": [["O", 0.084, 0.5194, 0.2435], ["O", 0.0156, 0.6756, 0.0091], ["O", 0.044, 0.2676, 0.6491], ["O", 0.3965, 0.2405, 0.4096], ["Al", 0.2992, 0.5564, 0.4168], ["O", 0.3514, 0.0593, 0.5784], ["O", 0.3221, 0.0238, 0.7766], ["Al", 0.1391, 0.406, 0.3122], ["P", 0.0494, 0.2235, 0.1595], ["Al", 0.7935, 0.9481, 0.1553], ["O", 0.3301, 0.1372, 0.9556], ["Al", 0.5637, 0.6704, 0.7298], ["P", 0.996, 0.9779, 0.2419], ["O", 0.7059, 0.6402, 0.9967], ["Al", 0.6028, 0.954, 0.6627], ["O", 0.8857, 0.5283, 0.2107], ["Al", 0.0784, 0.6333, 0.7035], ["P", 0.5268, 0.6696, 0.337], ["Al", 0.1084, 0.2605, 0.5208], ["Al", 0.833, 0.646, 0.6209], ["O", 0.8883, 0.6589, 0.8598], ["O", 0.2575, 0.9454, 0.9553], ["O", 0.1125, 0.1703, 0.0613], ["O", 0.9007, 0.3319, 0.7764], ["P", 0.9742, 0.8586, 0.6428], ["P", 0.9778, 0.597, 0.9186], ["O", 0.9533, 0.5869, 0.3911], ["O", 0.6201, 0.4401, 0.458], ["O", 0.5237, 0.801, 0.3217], ["O", 0.4618, 0.0036, 0.185], ["O", 0.2498, 0.313, 0.5705], ["Al", 0.8675, 0.242, 0.449], ["O", 0.8631, 0.3264, 0.3396], ["O", 0.8622, 0.3187, 0.5766], ["O", 0.6812, 0.8688, 0.9328], ["O", 0.8751, 0.9487, 0.2663], ["P", 0.3496, 0.331, 0.6325], ["P", 0.7775, 0.1351, 0.9867], ["O", 0.3354, 0.4368, 0.7108], ["O", 0.5084, 0.0746, 0.6947], ["O", 0.5766, 0.5579, 0.626], ["O", 0.599, 0.1927, 0.4612], ["O", 0.0283, 0.9476, 0.5641], ["O", 0.5575, 0.6157, 0.8765], ["O", 0.2585, 0.0205, 0.1651], ["Al", 0.6869, 0.792, 0.0479], ["O", 0.7143, 0.386, 0.1726], ["O", 0.8061, 0.264, 0.9836], ["O", 0.9585, 0.3027, 0.1352], ["O", 0.6319, 0.0271, 0.3351], ["O", 0.3629, 0.1965, 0.206], ["O", 0.0368, 0.9165, 0.138], ["P", 0.9766, 0.5863, 0.2692], ["Al", 0.8298, 0.0303, 0.7716], ["O", 0.8513, 0.0712, 0.9025], ["O", 0.8747, 0.1404, 0.6839], ["P", 0.6348, 0.5542, 0.5165], ["O", 0.8889, 0.7853, 0.5862], ["O", 0.3642, 0.5501, 0.5407], ["O", 0.1797, 0.1294, 0.4732], ["O", 0.8023, 0.0861, 0.0973], ["Al", 0.5977, 0.4604, 0.1926], ["Al", 0.843, 0.3779, 0.2149], ["O", 0.5985, 0.6044, 0.2546], ["Al", 0.9677, 0.7748, 0.1053], ["O", 0.5092, 0.3794, 0.2905], ["O", 0.9976, 0.1143, 0.2231], ["O", 0.8361, 0.8212, 0.0831], ["O", 0.4592, 0.3379, 0.5731], ["O", 0.0823, 0.3906, 0.4464], ["O", 0.2815, 0.4259, 0.3275], ["O", 0.1309, 0.2781, 0.2341], ["O", 0.3563, 0.2234, 0.7152], ["O", 0.6613, 0.8908, 0.1604], ["Al", 0.2197, 0.0712, 0.0422], ["Al", 0.5269, 0.3199, 0.438], ["Al", 0.3198, 0.1189, 0.4543], ["P", 0.5749, 0.6157, 0.9983], ["O", 0.9931, 0.1737, 0.4615], ["O", 0.5451, 0.5041, 0.0624], ["Al", 0.3791, 0.317, 0.2907], ["P", 0.3519, 0.0183, 0.901], ["O", 0.4081, 0.6429, 0.722], ["Al", 0.561, 0.9305, 0.2549], ["O", 0.5402, 0.726, 0.0583], ["Al", 0.8399, 0.3814, 0.8981], ["O", 0.2149, 0.6035, 0.6719], ["O", 0.3376, 0.0266, 0.3438], ["O", 0.5793, 0.6554, 0.449], ["Al", 0.6163, 0.987, 0.8927], ["P", 0.3897, 0.0939, 0.6859], ["O", 0.6882, 0.0075, 0.7615], ["Al", 0.0444, 0.5407, 0.4844], ["O", 0.7844, 0.1133, 0.4396], ["O", 0.0621, 0.9594, 0.3385], ["O", 0.9776, 0.5755, 0.6148], ["O", 0.4682, 0.9786, 0.9014], ["O", 0.7347, 0.4603, 0.8613], ["O", 0.9374, 0.4766, 0.9592], ["O", 0.7554, 0.5889, 0.5182], ["P", 0.3331, 0.5693, 0.6601], ["O", 0.56, 0.8169, 0.6953], ["O", 0.6566, 0.1126, 0.965], ["O", 0.4095, 0.6234, 0.3427], ["Al", 0.0595, 0.0417, 0.4584], ["P", 0.3565, 0.0627, 0.2254], ["Al", 0.7502, 0.607, 0.8555], ["O", 0.729, 0.6611, 0.7272], ["O", 0.9173, 0.9176, 0.7393], ["O", 0.1705, 0.6026, 0.4475], ["P", 0.9187, 0.2662, 0.6725], ["O", 0.0738, 0.5834, 0.8352], ["O", 0.9905, 0.7125, 0.2292], ["O", 0.6373, 0.9894, 0.5292], ["O", 0.064, 0.7829, 0.6845], ["P", 0.6637, 0.0814, 0.4417]]}, "run_times": ["r²SCAN and HSE06 on the channel's crystal in our DFT code (8 atoms): 85 s on 16 vCPUs (Intel Xeon).", "melt, quench and vibrations of the glass with PET-MAD, 6 runs (116 atoms): 2,844 to 3,034 s each on 4 vCPUs (AMD EPYC).", "r²SCAN relaxation of the glass in our DFT code, with no result: 338 s on 16 vCPUs (AMD EPYC).", "r²SCAN relaxation of the glass in our DFT code, 5 runs (116 atoms): 113 to 223 s each on 16 vCPUs (AMD EPYC).", "levels of the glass in our DFT code, once with HSE06 and twice with dielectric-dependent PBE0, 5 runs (116 atoms): 289 to 526 s each on 16 vCPUs (AMD EPYC, Intel Xeon).", "melt and quench of the insulator on the channel with PET-MAD, 10 runs (245 atoms): 583 to 2,730 s each on 16 vCPUs (AMD EPYC, Intel Xeon).", "r²SCAN relaxation of the stack in our DFT code, 10 runs (245 atoms): 222 to 728 s each on 16 vCPUs (AMD EPYC, Intel Xeon)."]}